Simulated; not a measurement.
{"formula": "Sr2Pt3AuGe4", "space_group": "P-4m2", "property": "Bader charges", "method": {"name": "r²SCAN, with Bader's analysis of the density", "program": "our DFT code", "known_error": "In our tests on over 100 crystals, our DFT code's and VASP's mean charges of an element differed by 0.01 e in the median, and by about 0.3 e at most, in perchlorates, where our DFT code's match a calculation with all the electrons."}, "notes": ["Sites are numbered by element in the order of the structure's list, and are given only where an element's atoms differ by 0.05 e or more.", "A Bader charge is not an oxidation state: in a salt it's usually smaller, and in an alloy it also counts how the atoms share the space.", "Our own script averages the atoms' charges, and gives any maximum of the density on a bond between two like atoms of a non-metal or metalloid to those atoms.", "Electrons between the atoms, as in an electride, count as an atom's unless the density has a maximum there.", "The values leave out spin–orbit coupling."], "structure": {"cell": {"a": 4.467, "c": 10.054}, "sites": [["Sr", "2g", 0, 0.5, 0.2539], ["Pt", "1a", 0, 0, 0], ["Pt", "2g", 0, 0.5, 0.6183], ["Au", "1b", 0.5, 0.5, 0], ["Ge", "1c", 0.5, 0.5, 0.5], ["Ge", "1d", 0, 0, 0.5], ["Ge", "2g", 0, 0.5, 0.8682]], "relaxed_in": "r²SCAN", "starting_structure": "a calculated one from the Alexandria database"}, "values": {"mean_charges_e": {"Sr": 1.43, "Pt": -1.1, "Au": -0.67, "Ge": 0.28}, "charges_of_unlike_sites_e": {"Pt1": -0.88, "Pt2": -1.2, "Ge1": 0.31, "Ge2": 0.31, "Ge3": 0.24}, "mean_basin_volumes_Å3": {"Sr": 17.8, "Pt": 24.7, "Au": 23.1, "Ge": 17.0}}, "ground_state": {"method": "r²SCAN", "program": "our DFT code", "energy_above_hull_meV_per_atom": 6, "magnetic_order": "none"}, "run_times": {"this_property": ["Our DFT code, r²SCAN single point with Bader charges (10 atoms, 432 k-points): 38 s on 4 vCPUs (AMD EPYC)."]}}